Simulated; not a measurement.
{"formula": "CsCdAsSe3", "space_group": "P2_1/c", "property": "point defect", "of": {"defect": "Cd on As's site"}, "method": {"name": "r²SCAN+rVV10 supercell at one k-point, searched from several starting structures in PBEsol, corrected for its size, and set against HSE06's band edges", "program": "VASP 6.6.1, with our DFT code for the band edges and the permittivity, and pydefect 0.10.1 for the correction"}, "notes": ["Charges from +3 to −1 were calculated, in a supercell of 48 atoms whose images lie 12.5 Å apart. There, at one mean-value k-point, away from Γ, VASP relaxed 15 defect structures with PBEsol, and then, with r²SCAN+rVV10, the best at each charge that the defect held. A relaxation stops, often at its first step in the second functional, once it is predicted to gain under 4 meV more in the first or 8 meV in the second, and that gain is counted. One that runs out of steps may have up to 50 meV left. The size correction (after Kumagai and Oba) uses a static permittivity of 6.5 to 10.5 by axis.", "This Cd has no valence electron left to give once the defect's charge is −1, so at +1 the further holes are on the host's atoms. Only the nearest neighbours are listed, so longer bonds may be left out.", "The remaining notes are on the crystal's structure and ground state.", "The gap in r²SCAN+rVV10 is typically 20 to 30% too narrow, by our tests."], "caution": "Some of these results are doubtful; see the notes after them.", "structure": {"cell": {"a": 10.377, "b": 6.886, "c": 14.674, "beta": 132.18}, "sites": [["Cs", "4e", 0.1169, 0.207, 0.1818], ["Cd", "4e", 0.4818, 0.1714, 0.1425], ["As", "4e", 0.4027, 0.6441, 0.0321], ["Se", "4e", 0.2085, 0.1148, 0.4719], ["Se", "4e", 0.2535, 0.6848, 0.3446], ["Se", "4e", 0.3387, 0.6533, 0.6341]], "relaxed_in": "r²SCAN+rVV10", "starting_structure": "a measured one from the Crystallography Open Database"}, "values": {"stable_charges": null, "transition_levels": null, "formation_energy_with_fermi_level_at_valence_band_top_eV": null, "formation_energy_with_fermi_level_in_mid_gap_eV": null}, "ground_state": {"method": "r²SCAN+rVV10", "program": "our DFT code", "energy_above_hull_meV_per_atom": 0, "magnetic_order": "none"}, "notes_on_the_results": {"notes": ["The band edges are HSE06's, by our DFT code, 2.8 eV apart. Aligned by the mean electrostatic potential, HSE06's valence-band top lies 0.26 eV below r²SCAN+rVV10's, and its conduction-band bottom 0.25 eV above r²SCAN+rVV10's, whose gap is 2.32 eV with the supercell's settings. Unless it is said below, a deep level stays put while those edges move, so its depth changes by that edge's shift.", "The defect's levels aren't settled, since at a charge of +3 and +2 the whole cell rearranged. Started from the same rearrangement, the perfect supercell gains nothing that matters in PBEsol, so the rearrangement is the defect's own, and reaches too far for this cell.", "The study goes on without counting those runs of the defect, so none of the numbers below is settled. That leaves no calculated state at a charge of +3 and +2, though one there may be stable. It may lie far lower, so any formation energy below may be far too high, and any charge beyond those that were calculated is a guess. As the Fermi level rises through the gap, the defect's charge goes from +1 to 0, then −1. (+1/0) isn't settled: it comes out 0.63 eV above the valence-band top and 2.20 eV below the conduction-band bottom, but would move towards the trapped hole's level by as much as that one is too deep. The crossing (+1/−1) doesn't depend on that, and lies 0.82 eV above the valence-band top. (0/−1) lies 1.01 eV above the valence-band top and 1.81 eV below the conduction-band bottom: its hole traps itself on a single Se (one with 2 Cd and 3 Cs neighbours). That comes from the closed shell's own orbital, counted from the band edge, which avoids the self-interaction that spreads such a carrier. This level moves with that edge, so HSE06's shift is no part of its depth. A missing state could only deepen the acceptor level.", "At a charge of −1, it has 3 Se at 2.54 to 2.59 Å, where As had 3 Se at 2.37 to 2.44 Å, and lies 0.7 Å off the site. At a charge of +1, it has 3 Se at 2.56 to 2.64 Å, where As had 3 Se at 2.37 to 2.44 Å (of which 1 Se is now 3.14 Å away), and lies 0.4 Å off the site, and one Se atom has moved 1.7 Å towards the defect's site, and two Se have formed a bond of 2.39 Å. At a charge of 0 the defect has the trapped hole. 57% of its orbital is on one Se, with 12% on another Se nearby. The first Se's 2 bonds to Cd, of 2.55 Å, lengthen by between 0.03 and 0.06 Å, and its 3 bonds to Cs, of 3.53 to 3.91 Å, lengthen by between 0.04 and 0.76 Å. The Se moves 0.64 Å relative to those neighbours.", "Formation energy, not settled: 1.02 eV with the Fermi level in mid-gap (0.79 eV at the valence-band top and −0.39 eV at the conduction-band bottom), under the conditions of growth that favour the defect most, with chemical potentials, counted from the elements at 0 K, of −1.38 eV for Cd and −0.42 eV for As, in equilibrium with solid CdSe from the Materials Project and solid Cs₃AsSe₄ from the Materials Project. Under the conditions that favour it least, it costs 0.20 eV more. Where the energy is below zero, the defect would form until it had moved the Fermi level.", "At a charge of 0 the defect can capture an electron from the conduction-band bottom, which frees 1.81 eV. Its luminescence isn't settled, since its levels aren't, so these numbers are only for information. The atoms then move, by 7.8 amu^½ Å in mass-weighted distance, and give 0.28 eV to phonons, so the emission peaks at 1.54 eV. Of that relaxation, 0.13 eV is the correction for the cell's size, mostly for the ions' polarisation beyond it. The motion and its forces are only those within the cell. By the forces that set off that motion, the phonons' mean energy is 18 meV, and so the Huang–Rhys factor is 16. That makes the band 0.16 eV wide at half its height in the cold, and 0.29 eV at 300 K. The two states' parabolas cross 2.1 eV up, which is the classical barrier to capture without light. Any error in HSE06's gap passes into these energies.", "At a charge of +3 and +2 at least one starting structure didn't settle, or rearranged the whole cell, and is left out.", "These further numbers aren't settled. States at a charge of +3 and +2 aren't counted, since the whole cell rearranged. If they are counted, then by r²SCAN+rVV10's own states, at +3, +2, +1, 0 and −1, without the trapped one, (+3/+1) lies 0.26 eV above the valence-band top, and the uncounted state at a charge of +2 misses being stable by 0.24 eV."], "on_the_method": {"known_error": "This sort of defect wasn't checked systematically, but donors' levels deeper than 0.1 eV were 0.4 eV from measured ones on average, and anion vacancies' 0.6 eV; formation energies were 0.5 eV off for Schottky and Frenkel pairs, nearly all in halides, and a like calculation of neutral oxygen vacancies was 0.8 eV off."}}, "run_times": {"this_property": ["Our DFT code, r²SCAN single point (24 atoms, 18 k-points): 27 s on 4 vCPUs (AMD EPYC).", "Our DFT code, r²SCAN single point (24 atoms, 54 k-points): 19 s on 16 vCPUs (AMD EPYC).", "Our DFT code, r²SCAN single point with band energies, 4 runs (24 atoms): from 15 s (45 k-points, bands at 4 k-points) to 35 s (18 k-points, bands at 58 k-points) on 16 vCPUs, summing to 1.7 min.", "Our DFT code, HSE06 single point with band energies (24 atoms, 18 k-points, bands at 3 k-points): 6.3 min on 32 vCPUs (Intel Xeon).", "Our DFT code, r²SCAN DFPT Γ-point phonons, permittivity and Born charges with their ground state (24 atoms, 24 k-points, further k-points of its own for the field's response): 8.0 min on 16 vCPUs (Intel Xeon).", "pydefect, finite-size charge corrections, 25 runs: 2 to 3 s each on 4 vCPUs (AMD EPYC), summing to 57 s.", "Its runs, timed or not, include those on the perfect crystal, and any on an element, but not those behind its hull of competing phases."]}}